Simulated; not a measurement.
{"formula": "Sr5Si3F", "space_group": "I4/mcm", "property": "electric field gradients and quadrupole couplings", "method": {"name": "r²SCAN", "program": "dft", "known_error": "In our tests on 74 crystals, none a known magnet or with a U, 83 quadrupole couplings lay typically 10% from the measured ones, but small ones can be far off, and in four salts with nearly degenerate d orbitals Fe's Mössbauer splittings were mostly 1.6 to 3 times too large."}, "notes": ["The gradients are for atoms at rest. Vzz is the tensor's principal value of largest size. A coupling is the size of eQVzz/h, for the isotope's tabulated quadrupole moment Q (Stone, IAEA, INDC(NDS)-0833, 2021). A site's number counts its element's sites in the structure's order.", "The gradients are those of the magnetic state, whose order, uneven filling of the orbitals or slight distortion can give a site a gradient or an asymmetry that the structure's symmetry forbids. Where it makes a site's atoms differ, the largest is given. An NQR line leaves out the hyperfine field of that order, which would split it."], "caution": "Some of these results are doubtful; see the notes after them.", "structure": {"cell": {"a": 8.091, "c": 15.662}, "sites": [["Sr", "4c", 0, 0, 0], ["Sr", "16l", 0.1678, 0.6678, 0.1502], ["Si", "4a", 0, 0, 0.25], ["Si", "8h", 0.3949, 0.8949, 0], ["F", "4b", 0, 0.5, 0.25]], "relaxed_in": "r²SCAN", "starting_structure": "a guess, made by putting other elements into another crystal's structure, and relaxing or resizing it with learned potentials"}, "values": {"sites": {"Sr1": {"Vzz_1e21_V_per_m2": 4.96, "asymmetry": 0.0, "Vzz_axis": "along c", "isotope": "87Sr", "quadrupole_coupling_size_MHz": 36.6, "highest_NQR_line_MHz": 6.1}, "Sr2": {"Vzz_1e21_V_per_m2": -1.48, "asymmetry": 0.99, "isotope": "87Sr", "quadrupole_coupling_size_MHz": 10.9, "highest_NQR_line_MHz": 1.67}, "Si1": {"Vzz_1e21_V_per_m2": 2.43, "asymmetry": 0.0}, "Si2": {"Vzz_1e21_V_per_m2": -2.32, "asymmetry": 0.18}, "F": {"Vzz_1e21_V_per_m2": 0.69, "asymmetry": 0.0}}}, "ground_state": {"method": "r²SCAN", "program": "dft", "energy_above_hull_meV_per_atom": 7, "magnetic_order": "ferromagnetic", "kind_of_order_is_decided_in_this_method": false}, "notes_on_the_results": {"notes": ["At Si1, Si2 and F, a coarser mesh of k-points may change the gradient by up to a quarter, or by 0.04 × 10²¹ V/m² where it is small.", "Where the asymmetry is near 1, Vzz's sign and axis say little.", "The remaining notes are on the crystal's structure and ground state.", "The magnetic order is undecided, since a rougher run with opposed spins, which are slight within the atomic spheres, ended near or below parallel spins and wasn't followed up. DFT often gives a metal weak moments that the real one lacks, so this one's may not be real."]}, "run_times": {"this_property": ["r²SCAN single point with electric field gradients, 2 runs (18 atoms, spin-polarised): 35 s (200 k-points) and 53 s (392 k-points) on 16 vCPUs (AMD EPYC)."]}}